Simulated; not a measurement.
{"formula": "LiSrAl3N4", "space_group": "P-1", "property": "electronic permittivity and Born charges", "method": {"name": "HSE06 perturbation theory, with the ions held, on the structure from r²SCAN", "program": "dft", "known_error": "In our tests of HSE06 on 19 crystals without moments, the electronic permittivity was typically 2% from the measured one, and at worst 35% too low."}, "notes": ["Those differ slightly, which adds to the error of any difference between the runs, and can by itself fail a check.", "The indices and the reflectance, at normal incidence, hold well below the gap and above the vibrations, and the polarisability is by Clausius and Mossotti's relation. A single permittivity is a mean over directions, and the single index and the reflectance follow from the mean electronic permittivity. The principal indices are listed lowest first, and the birefringence is their spread.", "Tensors have x along a and y in the plane of a and b, and a Born tensor is that of the atom at its site's listed position, with a row for each direction of the field. An element's sites are numbered in the structure's order.", "The structure's stability wasn't tested in HSE06.", "The remaining notes are on the crystal's structure and ground state.", "The gap in r²SCAN is typically 20 to 30% too narrow, by our tests."], "caution": "Some of these results are doubtful; see the notes after them.", "values": {"electronic_permittivity": 4.48, "refractive_index": 2.12, "principal_refractive_indices": [2.084, 2.13, 2.136], "birefringence": 0.052, "reflectance_below_the_gap": 0.128, "electronic_polarisability_Å3_per_formula_unit": 13.2, "electronic_permittivity_tensor": [[4.52, -0.04, -0.04], [-0.04, 4.47, -0.1], [-0.04, -0.1, 4.46]], "born_charges_e": [{"site": "Li1", "mean": 0.96, "tensor": [[0.94, 0.02, 0], [0.01, 0.98, -0.04], [-0.01, -0.05, 0.95]]}, {"site": "Li2", "mean": 0.98, "tensor": [[1.08, -0.03, 0], [-0.02, 0.93, 0.01], [-0.03, 0, 0.92]]}, {"site": "Sr1", "mean": 2.61, "tensor": [[2.79, -0.01, -0.01], [0.03, 2.52, -0.15], [-0.02, -0.12, 2.52]]}, {"site": "Sr2", "mean": 2.64, "tensor": [[2.53, -0.06, 0], [-0.06, 2.71, 0.01], [-0.02, -0.02, 2.67]]}, {"site": "Al1", "mean": 2.34, "tensor": [[2.13, -0.25, 0.01], [-0.16, 2.4, -0.08], [0.18, 0.03, 2.5]]}, {"site": "Al2", "mean": 2.49, "tensor": [[2.46, -0.06, -0.01], [-0.15, 2.34, -0.06], [-0.16, -0.07, 2.66]]}, {"site": "Al3", "mean": 2.53, "tensor": [[2.57, 0.11, 0.14], [0.1, 2.73, 0.03], [0.12, -0.02, 2.27]]}, {"site": "Al4", "mean": 2.35, "tensor": [[2.22, 0.02, -0.16], [0.15, 2.35, 0.15], [-0.26, -0.02, 2.48]]}, {"site": "Al5", "mean": 2.46, "tensor": [[2.35, -0.12, -0.26], [-0.23, 2.5, -0.03], [-0.15, 0.09, 2.53]]}, {"site": "Al6", "mean": 2.5, "tensor": [[2.75, 0.26, 0.22], [0.26, 2.39, -0.05], [0.22, 0.05, 2.37]]}, {"site": "N1", "mean": -2.74, "tensor": [[-2.78, -0.35, 0.15], [-0.26, -2.67, -0.22], [0.17, -0.18, -2.77]]}, {"site": "N2", "mean": -2.68, "tensor": [[-2.61, 0.01, -0.03], [-0.11, -2.65, -0.12], [-0.11, -0.17, -2.79]]}, {"site": "N3", "mean": -2.76, "tensor": [[-2.9, -0.45, 0.08], [-0.36, -2.63, 0.39], [0.15, 0.36, -2.76]]}, {"site": "N4", "mean": -2.75, "tensor": [[-2.44, -0.03, 0.49], [-0.13, -2.8, 0.24], [0.5, 0.24, -3.01]]}, {"site": "N5", "mean": -2.74, "tensor": [[-2.58, 0.13, -0.3], [0.14, -2.88, 0.04], [-0.32, -0.08, -2.75]]}, {"site": "N6", "mean": -2.75, "tensor": [[-3.01, 0.37, 0.01], [0.28, -2.97, -0.04], [0, 0.04, -2.26]]}, {"site": "N7", "mean": -2.66, "tensor": [[-2.54, -0.02, -0.19], [-0.11, -2.7, -0.26], [-0.09, -0.19, -2.74]]}, {"site": "N8", "mean": -2.77, "tensor": [[-2.97, 0.47, -0.12], [0.6, -2.56, 0.16], [-0.16, 0.11, -2.78]]}]}, "structure": {"cell": {"a": 5.838, "b": 7.473, "c": 9.917, "alpha": 83.63, "beta": 76.83, "gamma": 79.59}, "sites": [["Li", "2i", 0.0313, 0.1738, 0.3881], ["Li", "2i", 0.2897, 0.3203, 0.8552], ["Sr", "2i", 0.4762, 0.1159, 0.1283], ["Sr", "2i", 0.4957, 0.366, 0.3727], ["Al", "2i", 0.031, 0.939, 0.1244], ["Al", "2i", 0.0524, 0.4543, 0.6232], ["Al", "2i", 0.0635, 0.7035, 0.8669], ["Al", "2i", 0.3216, 0.057, 0.6003], ["Al", "2i", 0.325, 0.5597, 0.1019], ["Al", "2i", 0.3318, 0.7915, 0.3525], ["N", "2i", 0.1144, 0.4171, 0.2202], ["N", "2i", 0.1263, 0.145, 0.9957], ["N", "2i", 0.1507, 0.6324, 0.4716], ["N", "2i", 0.1589, 0.9093, 0.7387], ["N", "2i", 0.3018, 0.7908, 0.1674], ["N", "2i", 0.331, 0.2952, 0.6438], ["N", "2i", 0.3373, 0.0228, 0.4117], ["N", "2i", 0.3488, 0.5686, 0.9075]], "relaxed_in": "r²SCAN", "starting_structure": "a calculated one from the Materials Project"}, "ground_state": {"method": "r²SCAN", "program": "dft", "energy_above_hull_meV_per_atom": 0, "magnetic_order": "none"}, "notes_on_the_results": {"notes": ["The field's k-mesh was a little too coarse. So HSE06's response is corrected by two thirds of the change that r²SCAN shows from that mesh to a converged one, since HSE06's electronic permittivity changed by about that share in our tests. Uncorrected, the mean electronic permittivity is 4.42."]}, "run_times": {"this_property": ["HSE06 single point (36 atoms, 8 k-points): 43 s on 16 vCPUs (Intel Xeon).", "HSE06 DFPT permittivity and Born charges with their ground state (36 atoms, 8 k-points): 26 min on 16 vCPUs (Intel Xeon).", "r²SCAN DFPT permittivity and Born charges with their ground state (36 atoms, 8 k-points): 1.9 min on 16 vCPUs (Intel Xeon).", "r²SCAN DFPT permittivity and Born charges with their ground state (36 atoms, 30 k-points, further k-points of its own for the field's response): 28 s on 16 vCPUs (AMD EPYC).", "Together these used 7.8 vCPU-hours."]}}